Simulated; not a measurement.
{"title": "Diffusion of Bi through NiSi₂, by Si vacancies", "series": ["Bi in silicides, on a non-metal's site", "Guests in NiSi₂, on the Si site"], "method": "Plane-wave PAW DFT in our DFT code, in a neutral periodic cell of the ideal crystal, of fixed size, at 0 K, with no zero-point energy or spin–orbit coupling. The learned potential PET-MAD-S 1.6 proposed starting structures, and gives none of the values. r²SCAN relaxed them with quicker settings: a 2×2×2 k-mesh, a smearing of 0.2 eV, coarser grids, larger cores for a host's late metals, and plane waves that fade out around 390 eV. r²SCAN's energies are single points at those structures, on a 5×5×5 mesh (interpolated from a coarser one) with that cutoff at 510 eV and a search for lower electronic and magnetic states, and are extrapolated from a smearing of 0.1 eV to none. PBEsol, RPBE and optB86b-vdW gave single points on the coarse mesh, with spin only where r²SCAN has moments and with those structures stretched to each one's own lattice, and take r²SCAN's correction for the mesh.", "search": "The potential found 8 forms and tried 53 paths between them. r²SCAN then made 9 relaxations, screened the saddles that could matter by single points, and made 2 climbing-image elastic bands, from bent starts. No saddle's vibrations were calculated. The search allows one vacancy, within 4.9 Å of the guest, and at most one host atom on a wrong site, so it leaves out clusters of vacancies. This is diffusion through the perfect lattice, while in a real film grain boundaries are often much faster.", "definitions": "The migration barrier is the highest saddle of the lowest path found on which the guest can travel without end, over the defect's lowest form. The pair has to travel as a whole, so the vacancy must also get round the guest, or leave it and come back. A binding energy is positive where the two attract. The activation energies are the highest saddle over the lone guest on its site, with and without the cost of making the vacancy, and hold at low temperature while few guests are paired. But where a vacancy costs less than the binding energy, most guests on these sites are paired in equilibrium, so the one with equilibrium vacancies counts from the pair, and equals the migration barrier. Clusters aren't allowed for. A guest that prefers another sort of site has to pay that difference too. A removed host atom goes to a reservoir at either of two limits. Each is where the host meets that pure element (face-centred cubic Ni; diamond-cubic Si) or, if that comes first, where the other element's vacancies cost nothing. Each method has its own limits, which are named as in r²SCAN. These are outer bounds, which ignore antisites, the host's other compounds and any that the guest would form. A relaxation volume is by how much the defect would swell a free crystal, and directions are on the conventional cell's three axes.", "known_errors": "Against measurements, the main method's activation energies with equilibrium vacancies, taken at a pure element's chemical potential or midway between the two and not at these records' narrower limits, were 51% off on average (2.25 eV, and at worst 101% too high, for Mo in MoSi₂) for 10 cases in TiC, ZrC, NbC, NiAl, MoSi₂, TiSi₂, CoSi₂ and TiN, and 9 were too high. That misses our mark for the values. The other functionals erred alike. The cell's size and the search's limits explain a part. The rest, which wasn't tested, is probably that real samples are off stoichiometry, and diffuse by clusters of defects or along boundaries. So diffusion in a real film may be many decades faster. The barrier wasn't checked apart from the other terms. In tests, a final mesh 1.6 times as dense moved 9 barriers by 0.01 eV on average (0.4% of their size, and 0.03 eV at most), and 21 vacancies' formation energies by 0.03 eV on average (1.4% of their size, and 0.13 eV at most). Cells of twice the size moved 14 barriers by 0.09 eV on average (3.0% of their size, and 0.39 eV at most), and 12 vacancies' formation energies by 0.07 eV on average (2.3% of their size, and 0.29 eV at most). VASP in our DFT code's place moved 7 barriers by 0.01 eV on average (0.3% of their size, and 0.02 eV at most), and 4 vacancies' formation energies by 0.01 eV on average (0.3% of their size, and 0.02 eV at most). The search can miss a lower path or form. Of 53 routes that a test searched again, twice as hard and with other potentials, 4 ended with a saddle or a resting form over 0.1 eV lower, and 2 with one that much higher, by up to 23% of the barrier. Binding energies are less sure in proportion. The denser mesh moved 7 of them by 0.03 eV on average (9% of their size, and 0.06 eV at most), and the larger cells moved 10 by 0.04 eV (10%, and 0.14 eV at most).", "doubts": ["Some of these results are doubtful; see the notes after them."], "host": {"name": "NiSi₂", "structure": "fluorite", "space_group": "Fm-3m (225)", "r²SCAN lattice constants, Å": [5.386, 5.386, 5.386], "r²SCAN bulk modulus, GPa": 161, "supercell": "192 sites, at least 15.23 Å from their images", "formation energy, eV per atom": {"r²SCAN": -0.35, "PBEsol": -0.45, "RPBE": -0.31, "optB86b-vdW": -0.33}, "r²SCAN mean Bader charges, e": {"Ni": -0.97, "Si": 0.49}, "r²SCAN chemical potentials, in eV from the pure elements'": {"Ni-rich (where Si vacancies cost nothing)": {"Ni": -0.71, "Si": -0.17}, "Si-rich": {"Ni": -1.05, "Si": 0.0}}}, "values": {"migration barrier, eV": {"r²SCAN": 1.64, "PBEsol": 1.5, "RPBE": 1.44, "optB86b-vdW": 1.43}, "vacancy's formation energy, eV": {"against pure Si": {"r²SCAN": 0.17, "PBEsol": 0.71, "RPBE": 0.59, "optB86b-vdW": 0.56}, "Ni-rich (where Si vacancies cost nothing)": {"r²SCAN": 0.0, "PBEsol": 0.03, "RPBE": 0.12, "optB86b-vdW": 0.07}, "Si-rich": {"r²SCAN": 0.17, "PBEsol": 0.71, "RPBE": 0.59, "optB86b-vdW": 0.56}}, "activation energy with equilibrium vacancies, eV": {"Ni-rich (where Si vacancies cost nothing)": {"r²SCAN": 1.64, "PBEsol": 1.5, "RPBE": 1.44, "optB86b-vdW": 1.43}, "Si-rich": {"r²SCAN": 1.64, "PBEsol": 1.5, "RPBE": 1.44, "optB86b-vdW": 1.43}}, "binding energy of the lowest pair, eV": {"r²SCAN": 0.94, "PBEsol": 0.91, "RPBE": 0.86, "optB86b-vdW": 0.87}, "activation energy at a fixed concentration of vacancies, eV": {"r²SCAN": 0.7, "PBEsol": 0.59, "RPBE": 0.58, "optB86b-vdW": 0.56}, "r²SCAN binding energy of a pair 4.66 Å apart, partly with the quicker settings, eV": -0.07, "the path's highest hop that moves the guest": {"in which": "the guest moves 1.91 Å", "its top over the lowest pair, eV": {"r²SCAN": 0.66, "PBEsol": 0.51, "RPBE": 0.47, "optB86b-vdW": 0.47}}, "directions": "That barrier is for travel in all three dimensions.", "agreement": "r²SCAN, PBEsol, RPBE and optB86b-vdW put the migration barrier from 1.43 to 1.64 eV, a spread of 13% of r²SCAN's value."}, "rates": {"about": "Each is log₁₀ of a rate in s⁻¹, as ν exp(−E/kT) with that functional's energy. ν is 6.6 THz, the frequency in a sine-shaped well of the limiting hop's r²SCAN height, length and mass. That leaves out the entropy and the number of equivalent hops, which can add two or more decades, and an error of 0.1 eV is 0.75 decades at 400 °C.", "one pair's passages over the highest saddle": {"100 °C": {"r²SCAN": -9.3, "PBEsol": -7.4, "RPBE": -6.6, "optB86b-vdW": -6.5}, "400 °C": {"r²SCAN": 0.5, "PBEsol": 1.6, "RPBE": 2.1, "optB86b-vdW": 2.1}, "800 °C": {"r²SCAN": 5.1, "PBEsol": 5.8, "RPBE": 6.1, "optB86b-vdW": 6.1}}}, "the lowest form, in r²SCAN": {"form": "The guest is on a site of Si, 0.39 Å from its centre. Empty site: Si (2.3 Å from the guest).", "guest's nearest atoms' distances, Å": {"Ni": [2.46, 2.46, 2.63, 2.63], "Si": [2.85, 2.85, 2.85, 2.85, 3.06]}, "guest's Bader charge, e": 0.42, "guest's Bader volume, Å³": 21.2, "guest's moment, μB": 0.0, "relaxation volume, Å³": 7.3, "atoms around the guest (x y z from it, Å)": "Ni 0.98 1.60 -1.60; Ni 0.98 -1.60 1.60; Ni -1.74 -1.39 -1.39; Ni -1.74 1.39 1.39; Si -0.39 -2.82 0.06; Si -0.38 0.06 -2.82; Si -0.38 2.82 -0.05; Si -0.38 -0.05 2.83; Si -3.06 0.00 0.00"}, "the highest saddle, in r²SCAN": {"on a hop in which": "an atom of Si moves 2.52 Å", "that atom's nearest atoms' distances, Å": {"Ni": [2.16, 2.18], "Si": [2.68, 2.69, 2.72]}, "guest's nearest atoms' distances, Å": {"Ni": [2.49, 2.49, 2.58, 2.6], "Si": [2.83, 2.84, 2.86, 2.86, 2.97, 3.11]}, "guest's Bader charge, e": 0.38, "guest's Bader volume, Å³": 20.7, "guest's moment, μB": 0.0, "relaxation volume, Å³": 10.7, "atoms around the guest (x y z from it, Å)": "Ni 1.11 -1.56 1.58; Ni 1.05 1.53 -1.66; Ni -1.64 1.41 1.41; Ni -1.66 -1.42 -1.41; Si -0.25 -0.03 2.82; Si -0.26 -2.83 0.05; Si -0.19 2.85 -0.07; Si -0.28 0.02 -2.85; Si -2.97 0.00 0.00; Si 2.80 1.31 -0.38"}, "path": {"about": "Energies here are r²SCAN's with the quicker settings, over form A, which is the lowest with the final ones. These hops can be repeated without end, and each round advances the guest by 1.9 Å along [1 1 0] on average.", "forms": {"A": {"energy, eV": 0.0, "form": "The guest is on a site of Si, 0.39 Å from its centre. Empty site: Si (2.3 Å from the guest)."}, "B": {"energy, eV": 0.97, "form": "The guest is on a site of Si, 0.02 Å from its centre. Empty site: Si (3.8 Å from the guest)."}}, "hops": [{"from": "A", "to": "B", "in which": "an atom of Si moves 2.52 Å", "top, eV": 1.63}, {"from": "B", "to": "A", "in which": "an atom of Si moves 2.52 Å", "top, eV": 1.63}, {"from": "A", "to": "A", "in which": "the guest moves 1.91 Å", "top, eV": 0.67}]}, "notes_on_the_results": {"doubts": ["A host atom's hop limits the path, and atoms can take wrong sites well under its top. Cycles with two host atoms on wrong sites weren't tried, so the barrier is an upper bound."]}, "run_times": ["r²SCAN relaxation of the perfect supercell, in our DFT code (192 atoms): 103 s on 16 vCPUs (AMD EPYC).", "r²SCAN single points at the full cutoff, on the fine mesh with a search for lower electronic states, and on the coarse mesh, in our DFT code, 6 runs (191 to 192 atoms): 64 to 76 s each on one H100.", "single points in PBEsol, RPBE, optB86b-vdW, in our DFT code, 4 runs (191 to 192 atoms): 13 to 31 s each on one H100.", "relaxations of a reference crystal or molecule in each functional, in our DFT code, 8 runs (1 to 8 atoms): 6 to 62 s each on 8 vCPUs (AMD EPYC).", "a search for forms and paths with the learned potential PET-MAD-S 1.6, which only proposes structures (191 atoms): 1,637 s on 16 vCPUs (AMD EPYC).", "a stretch of the search for the lowest path, which is many r²SCAN relaxations and elastic bands, in our DFT code (191 atoms): 73 s on one H100.", "a search for single sites' forms with the learned potential PET-MAD-S 1.6, which only proposes structures, 2 runs (191 to 192 atoms): 124 to 417 s each on 8 vCPUs (AMD EPYC, Intel Xeon).", "r²SCAN relaxations of one site, in our DFT code, 2 runs (191 to 192 atoms): 158 to 251 s each on 8 vCPUs (AMD EPYC, AMD EPYC 9755)."]}